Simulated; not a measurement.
{"formula": "Sc12Mg3Zr", "space_group": "P4/mmm", "property": "magnetic ground state among collinear orders", "method": {"name": "r²SCAN", "program": "dft", "known_error": "On metals with no moment on V to Ni or in an f shell in our tests, it told rightly whether a magnet has a net moment or is an antiferromagnet in 4 of 7, gave moments to 7 of 18 that have no magnetic order, and made weak magnets' moments several times too large. Its competing phases and elements may have used any of our builds. Put on one zero, their energies agreed within 0.13 meV per atom in nine of ten, but about one magnetic run in fifty ended in another state."}, "notes": ["The moments are spins alone, and a site's is that within a sphere whose radius is about 0.4 of its atom's shortest bond.", "A label such as Sc1 counts that element's sites, in the structure's order.", "r²SCAN can give a metal moments that are too large, or that the real one lacks, and can choose the wrong order."], "caution": "Some of these results are doubtful; see the notes after them.", "values": {"magnetic_order": "antiferromagnetic", "kind_of_order_is_decided_in_this_method": false, "net_moment_μB_per_formula_unit": 0.0, "site_moments_μB": {"Sc1": [0.43, -0.43], "Sc3": [0.54, -0.54], "Sc4": [0.5, -0.5], "Sc5": [0.39, -0.39], "Mg1": [0.06, -0.06], "Mg2": [0.05, -0.05]}, "list_of_orders": [{"order": "the ground state's order (spins opposed in none of the Sc3–Sc4 pairs at 3.21 Å, none of the Sc1–Sc4 pairs at 3.27 Å, all of the Sc5–Sc5 pairs at 4.46 Å and none of the Sc4–Sc4 pairs at 4.62 Å)", "energy_meV_per_magnetic_atom": -4.4}, {"order": "spins opposed in none of the Sc3–Sc4 pairs at 3.21 Å, all of the Sc5–Sc5 pairs at 4.46 Å and 1/5 of the Sc4–Sc4 pairs at 4.62 Å (0.5 μB on only 10/11 of the Sc)", "energy_meV_per_magnetic_atom": -2.1}, {"order": "spins opposed in none of the Sc3–Sc4 pairs at 3.21 Å, half of the Sc1–Sc4 pairs at 3.27 Å, all of the Sc5–Sc5 pairs at 4.46 Å and 1/5 of the Sc4–Sc4 pairs at 4.62 Å", "energy_meV_per_magnetic_atom": -1.9}, {"order": "parallel spins (0.5 μB on only 7/11 of the Sc)", "energy_meV_per_magnetic_atom": 0}]}, "structure": {"cell": {"a": 4.619, "c": 18.349}, "sites": [["Sc", "1a", 0, 0, 0], ["Sc", "1b", 0, 0, 0.5], ["Sc", "2g", 0, 0, 0.2475], ["Sc", "4i", 0, 0.5, 0.1258], ["Sc", "4i", 0, 0.5, 0.3784], ["Mg", "1c", 0.5, 0.5, 0], ["Mg", "2h", 0.5, 0.5, 0.2506], ["Zr", "1d", 0.5, 0.5, 0.5]], "relaxed_in": "r²SCAN", "starting_structure": "a calculated one from the Alexandria database"}, "ground_state": {"method": "r²SCAN", "program": "dft", "energy_above_hull_meV_per_atom": 56}, "notes_on_the_results": {"notes": ["By their coarse meshes of k-points, the list's energies can be several meV off.", "The magnetic order is undecided, since the lowest states are too close to rank with confidence. One of them has a net moment of 0.9 μB per formula unit, and the values are for another. Spins are parallel out to 3.33 Å, and opposed in all of the Sc5–Sc5 pairs at 4.46 Å and in none of the Sc1–Sc3 pairs at 4.54 Å.", "This is the lowest state found from 35 collinear starts. The list's distances and energies, per magnetic atom, are from rougher runs with fewer k-points, on the structure relaxed from parallel spins. With the full k-points, and relaxed only where that promised a gain, this state lies 2.4 meV per magnetic atom below parallel spins. Relaxing this order promised next to no gain, so its structure is the one to which the parallel start relaxed. The list leaves out further states, from −1.8 up. The atoms that count as magnetic here are 11/12 of the Sc."]}}